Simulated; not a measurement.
{"formula": "Sc2ZrCo9", "space_group": "R-3m", "property": "magnetic moments under pressure", "method": {"name": "r²SCAN, from cells of slightly less and more volume with the shape and atoms relaxed, at 0 K", "program": "dft", "known_error": "In our tests of r²SCAN on three strongly magnetic metals, the net moment's fall with pressure was within 12% of the measured one in two of them, but three times too small in YFe₂, and in 29 crystals whose d ln m/d ln V was 1 or more, another meta-GGA found no magnetic order in half, and typically differed by a factor of two in the rest."}, "notes": ["The remaining notes are on the crystal's structure and ground state.", "r²SCAN puts the magnetic metals Cr, Fe and Co too low in energy beside many of their compounds, so one that has been made can seem unstable, most of all where that element is among its competing phases.", "r²SCAN can give a metal moments that are too large, or that the real one lacks, and can choose the wrong order."], "caution": "Some of these results are doubtful; see the notes after them.", "values": {"log_moment_slope_with_log_volume": 1.1, "hydrostatic_bulk_modulus_GPa": 148}, "structure": {"cell": {"a": 4.83, "c": 23.577}, "sites": [["Sc", "6c", 0, 0, 0.1419], ["Zr", "3a", 0, 0, 0], ["Co", "3b", 0, 0, 0.5], ["Co", "6c", 0, 0, 0.3337], ["Co", "18h", 0.1654, 0.8346, 0.2501]], "relaxed_in": "r²SCAN", "starting_structure": "a calculated one from the Alexandria database"}, "ground_state": {"method": "r²SCAN", "program": "dft", "energy_above_hull_meV_per_atom": 29, "magnetic_order": "ferromagnetic"}, "notes_on_the_results": {"notes": ["With 2% less and more volume (steps of 0.02 in ln V), and the shape and atoms relaxed, in the same magnetic order, the pressure changes by +3.11 and −2.80 GPa, which is a bulk modulus of 148 GPa. Each 1% of volume changes a by 0.37% and c by 0.27%.", "The integral of the spin density's size, which is 1.57 μB per atom, changes by −2.39% when squeezed and by +2.03% when stretched, so d ln m/d ln V is 1.10. The net moment changes by −0.339 and +0.312 μB per formula unit.", "Its elastic constants didn't settle whether the structure is mechanically stable, and these results are for it with its symmetry kept."]}, "run_times": {"this_property": ["r²SCAN relaxation in a fixed cell, 7 runs (12 atoms, 500 k-points, spin-polarised): from 19 s to 63 s (both of those: 3 steps) on 16 vCPUs, summing to 4.8 min."]}}